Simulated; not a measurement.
{"formula": "ZnBeSe2", "space_group": "Pna2_1", "property": "surface energy and band edges", "of": {"face": "(0 1 0)", "termination": "Se, with ZnBe at 0.11 Å beneath it as cut", "pattern": "1 of 2 that end so"}, "method": {"name": "r²SCAN on a slab, with HSE06 for the band edges that are marked so", "program": "dft", "known_error": "In our tests on ten faces, ionisation energies were on average 0.4 eV off in HSE06 and 0.8 in r²SCAN, and up to 1.1 and 1.7 too low (MgO), and seven faces' affinities 0.3 and 0.4 eV off on average, and up to 0.9 and 1.2; the surface energy is untested."}, "notes": ["The cut breaks 4.8 Be–Se (2.25 Å) and 4.8 Zn–Se (2.45 Å) bonds per nm², for the two new faces together.", "The slab is bare and stoichiometric. A learned potential (PET-OMat) chose its cut and starting positions, from which r²SCAN relaxed it, with its middle held. A reconstruction may have been missed.", "The remaining notes are on the crystal's structure and ground state.", "The gap in r²SCAN is typically 20 to 30% too narrow, by our tests."], "structure": {"cell": {"a": 6.584, "b": 7.651, "c": 6.283}, "sites": [["Zn", "4a", 0.0872, 0.1239, 0], ["Be", "4a", 0.0776, 0.6255, 0.0015], ["Se", "4a", 0.0683, 0.6108, 0.6435], ["Se", "4a", 0.0976, 0.1392, 0.6108]], "relaxed_in": "r²SCAN", "starting_structure": "a calculated one from the Alexandria database", "slab": {"atoms": 48, "thickness_A": 23.0, "surface_cell": {"a": 6.28, "b": 6.58, "gamma": 90.0}}}, "values": {"surface_energy_J_per_m2": 0.42, "ionisation_energy_eV": 5.99, "electron_affinity_eV": 2.83, "ionisation_energy_hse06_eV": 6.3, "electron_affinity_hse06_eV": 2.66, "gap_at_face_eV": 3.17, "tensile_surface_stress_averaged_over_directions_N_per_m": 0.3, "outer_atoms_move_out_from_slab_middle_A": {"Se": 0.12}}, "ground_state": {"method": "r²SCAN", "program": "dft", "energy_above_hull_meV_per_atom": 13, "magnetic_order": "none"}, "notes_on_the_results": {"notes": ["Another cut of this face gives 0.43 J/m²."]}, "run_times": {"this_property": ["The learned potential PET-OMat, first guess at the structure, which DFT may not use (16 atoms): 16 s on 4 vCPUs (AMD EPYC).", "The learned potential PET-OMat, screening and relaxations of candidate slabs, 3 runs (at most 128 atoms): from 43 s (1 face) to 6.5 min (13 faces) on 16 vCPUs (AMD EPYC), summing to 8.8 min.", "r²SCAN relaxation in a fixed cell, 10 runs (cell with vacuum): from 18 s (32 atoms, 9 k-points, 4 steps) to 61 s (80 atoms, 6 k-points, 4 steps) on 16 vCPUs (AMD EPYC), summing to 5.6 min.", "r²SCAN single point, 14 runs (cell with vacuum): from 15 s (48 atoms, 4 k-points) to 66 s (80 atoms, 8 k-points) on 16 vCPUs (AMD EPYC), summing to 7.4 min.", "r²SCAN single point, 6 runs: from 18 s (16 atoms, 48 k-points) to 28 s (32 atoms, 4 k-points, cell with vacuum) on 4 vCPUs (AMD EPYC), summing to 2.3 min.", "r²SCAN single point with band energies, 5 runs (cell with vacuum): from 58 s (48 atoms, 12 k-points, bands at 20 k-points) to 2.4 min (80 atoms, 8 k-points, bands at 17 k-points) on 16 vCPUs (AMD EPYC), summing to 8.0 min.", "r²SCAN single point with band energies, 2 runs (16 atoms, bands at 1 k-point): 14 s (3×3×3 k-mesh) and 16 s (36 k-points) on 4 vCPUs (AMD EPYC).", "HSE06 single point with band energies (16 atoms, 3×3×3 k-mesh, bands at 3 k-points): 33 s on 16 vCPUs (AMD EPYC).", "HSE06 single point, 5 runs (4 k-points, cell with vacuum): from 29 s (32 atoms) to 75 s (48 atoms) on 16 vCPUs (AMD EPYC), summing to 4.1 min.", "Together these used 9.4 vCPU-hours.", "These runs were for 5 cuts of its faces together."]}}